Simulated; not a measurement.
{"formula": "Hf3ZrPt4", "space_group": "Pm", "property": "relaxed structure and formation energy", "method": {"name": "r²SCAN", "program": "dft", "known_error": "On alloys and other crystals with few anions or none in our tests, it missed measured formation enthalpies by 0.05 eV per atom and volumes by 1.5% on average. Its competing phases and elements may have used any of our builds. Put on one zero, their energies agreed within 0.13 meV per atom in nine of ten, but about one magnetic run in fifty ended in another state."}, "notes": ["A learned potential took the relaxation's first steps, and DFT finished it. No distortion of lower symmetry was looked for, except any that an order of spins or orbitals brings, so the crystal may be unstable against one.", "The values with spin–orbit coupling rest on a further run, with no atom moved. All the others leave it out.", "The hull is built from a list of measured and predicted phases of these elements, in the same method. Most of those were relaxed by a learned potential and then loosely by DFT, which in a few left the potential's cell as it was.", "In our tests the cohesive energies of 22 transition metals missed by 0.4 eV per atom on average, and a compound carries its elements' errors in proportion.", "The states at the Fermi level are averaged over about 0.1 eV.", "A label such as Hf1 counts that element's sites, in the structure's order.", "The formation energy is relative to hcp Hf, ω-Zr (lower in r²SCAN than its usual form) and fcc Pt.", "Our list of phases has no other structure of this formula, so none was compared."], "structure": {"cell": {"a": 5.435, "b": 4.353, "c": 6.344, "beta": 90.69}, "sites": [["Hf", "1a", 0, 0, 0], ["Hf", "1a", 0.2133, 0, 0.4993], ["Hf", "1b", 0.4982, 0.5, 0.1467], ["Zr", "1b", 0.7112, 0.5, 0.6453], ["Pt", "1a", 0.5162, 0, 0.872], ["Pt", "1a", 0.6932, 0, 0.3636], ["Pt", "1b", 0.0198, 0.5, 0.2767], ["Pt", "1b", 0.1924, 0.5, 0.7782]], "relaxed_in": "r²SCAN", "before_relaxation": {"source": "a guess, made by putting other elements into another crystal's structure, and relaxing or resizing it with learned potentials", "space_group": "Pm", "cell": {"a": 5.42, "b": 4.364, "c": 6.344, "beta": 90.08}, "sites": [["Hf", "1a", 0, 0, 0], ["Hf", "1a", 0.2171, 0, 0.4995], ["Hf", "1b", 0.4984, 0.5, 0.1444], ["Zr", "1b", 0.7149, 0.5, 0.6438], ["Pt", "1a", 0.5224, 0, 0.8684], ["Pt", "1a", 0.6926, 0, 0.3614], ["Pt", "1b", 0.025, 0.5, 0.2777], ["Pt", "1b", 0.1929, 0.5, 0.7812]]}}, "values": {"formation_energy_eV_per_atom": -1.198, "energy_above_hull_meV_per_atom": 19, "cohesive_energy_eV_per_atom": 7.14, "band_gap_eV": 0.0, "states_at_fermi_level_per_eV_per_atom": 0.6, "unenhanced_sommerfeld_coefficient_mJ_per_K2_per_mol_of_atoms": 1.42, "density_g_per_cm3": 15.57, "volume_Å3_per_atom": 18.76, "magnetic_order": "none", "formation_energy_with_spin_orbit_eV_per_atom": -1.199, "band_gap_with_spin_orbit_eV": 0.0, "states_at_fermi_level_with_spin_orbit_per_eV_per_atom": 0.54, "dimensions_of_bonding": 3, "is_polar": true, "nearest_neighbours_Å": {"Hf–Pt": 2.74, "Zr–Pt": 2.74}, "neighbours": {"Hf1 and Hf3": "7 Pt at 2.74 to 2.94 Å, 6 Hf at 3.36 to 3.62 Å and 2 Zr at 3.36 to 3.49 Å", "Hf2": "7 Pt at 2.76 to 2.95 Å, 4 Hf (1 at 3.36, 1 at 3.39 and 2 at 3.50 Å) and 4 Zr (2 at 3.59 and 2 at 3.62 Å)", "Zr": "7 Pt at 2.74 to 2.95 Å and 8 Hf at 3.36 to 3.62 Å", "Pt1 and Pt2": "5 Hf at 2.74 to 2.95 Å, 2 Zr at 2.82 Å and 3 Pt (2 at 2.86 to 2.87 and 1 at 3.25 Å)", "Pt3": "6 Hf at 2.74 to 2.94 Å, 4 Pt (2 at 2.87 and 2 at 3.31 Å) and 1 Zr at 2.89 Å", "Pt4": "2 Zr at 2.74 and 2.95 Å, 5 Hf (2 at 2.80, 2 at 2.81 and 1 at 2.85 Å) and 4 Pt (2 at 2.86 and 2 at 3.31 Å)"}, "lowest_mixture_of_other_formulas": [{"formula": "HfPt", "space_group": "Cmcm", "share_of_atoms": 0.75, "formation_energy_eV_per_atom": -1.221, "structure_is_from": "the Materials Project"}, {"formula": "ZrPt", "space_group": "Cmcm", "share_of_atoms": 0.25, "formation_energy_eV_per_atom": -1.207, "structure_is_from": "the Materials Project"}], "energy_above_that_mixture_meV_per_atom": 19}, "notes_on_the_results": {"notes": ["The relaxed crystal is itself among the listed phases, one built by analogy with a form of Hf₃ZrSi₄.", "No lower state came from starting with parallel spins."]}, "run_times": {"relaxation_and_ground_state": ["The learned potential PET-MAD, first guess at the structure, which DFT may not use (8 atoms): 9 s on 4 vCPUs (Intel Xeon).", "r²SCAN single point, 4 runs (8 atoms): from 24 s (72 k-points, spin-polarised) to 52 s (224 k-points, spin-polarised, light settings) on 4 vCPUs (AMD EPYC), summing to 2.3 min.", "r²SCAN single point (8 atoms, 576 k-points): 16 s on 16 vCPUs (AMD EPYC).", "r²SCAN relaxation, 2 runs (8 atoms): 21 s (240 k-points, 6 steps) and 36 s (576 k-points, 5 steps) on 16 vCPUs (AMD EPYC).", "r²SCAN single point with band energies (8 atoms, 294 k-points, bands at 420 k-points): 27 s on 16 vCPUs (AMD EPYC).", "r²SCAN single point with density of states (8 atoms, 160 k-points, 1,280-point k-mesh for the density of states): 17 s on 16 vCPUs (AMD EPYC).", "r²SCAN+SOC single point with density of states (8 atoms, 160 k-points, 1,280-point k-mesh for the density of states): 71 s on 16 vCPUs (AMD EPYC).", "Together these used 60 vCPU-minutes."]}}